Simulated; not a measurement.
{"formula": "BaBi2Nb2O9", "space_group": "I4/mmm", "property": "Bader charges", "method": {"name": "r²SCAN, with Bader's analysis of the density", "program": "our DFT code", "known_error": "In our tests on over 100 crystals, our DFT code's and VASP's mean charges of an element differed by 0.01 e in the median, and by about 0.3 e at most, in perchlorates, where our DFT code's match a calculation with all the electrons."}, "notes": ["Sites are numbered by element in the order of the structure's list, and are given only where an element's atoms differ by 0.05 e or more.", "A Bader charge is not an oxidation state: in a salt it's usually smaller, and in an alloy it also counts how the atoms share the space.", "Our own script averages the atoms' charges, and gives any maximum of the density on a bond between two like atoms of a non-metal or metalloid to those atoms.", "The values leave out spin–orbit coupling.", "The remaining notes are on the crystal's structure and ground state.", "The gap in r²SCAN is typically 20 to 30% too narrow, by our tests."], "caution": "The crystal's structure or ground state is in some doubt; see the notes after the results.", "values": {"mean_charges_e": {"Ba": 1.58, "Bi": 1.99, "Nb": 2.86, "O": -1.25}, "charges_of_unlike_sites_e": {"O1": -1.37, "O2": -1.21, "O3": -1.2, "O4": -1.27}, "mean_basin_volumes_Å3": {"Ba": 20.1, "Bi": 19.0, "Nb": 8.9, "O": 12.9}}, "structure": {"cell": {"a": 3.943, "c": 24.663}, "sites": [["Ba", "2a", 0, 0, 0], ["Bi", "4e", 0, 0, 0.2012], ["Nb", "4e", 0, 0, 0.4105], ["O", "2b", 0, 0, 0.5], ["O", "4d", 0, 0.5, 0.25], ["O", "4e", 0, 0, 0.3351], ["O", "8g", 0, 0.5, 0.0822]], "relaxed_in": "r²SCAN", "starting_structure": "a calculated one from the Open Quantum Materials Database"}, "ground_state": {"method": "r²SCAN", "program": "our DFT code", "energy_above_hull_meV_per_atom": 21, "magnetic_order": "none"}, "notes_on_the_results": {"notes": ["The remaining notes are on the crystal's structure and ground state.", "The crystal lies 21 meV per atom above another structure of this formula, one from the Materials Project in space group Cmc2_1."]}, "run_times": {"this_property": ["Our DFT code, r²SCAN single point with Bader charges (14 atoms, 200 k-points): 18 s on 4 vCPUs (Intel Xeon)."]}}